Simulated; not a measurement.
{"formula": "FeP3O9", "space_group": "P-1", "property": "orbital make-up of the electronic states", "method": {"name": "r²SCAN+U (U = 2.5 eV on Fe), with Löwdin's projections of the states", "program": "our DFT code", "known_error": "In our tests on eleven compounds of Cr to Ni, VASP's U, which acts on other orbitals than our DFT code's, gave the d states 1 to 9 points more of the valence edge, in one made the lowest empty state another band's, and moved the d states' centre up by up to 0.4 eV and the anion's p down by up to 0.6 in the five where those were compared, while another choice of orbitals often changes a share by 10 to 60% of itself."}, "notes": ["Our DFT code projects the states on free atoms' orbitals, made orthogonal by Löwdin's method, and our own script averages over energy, so counts and shares are approximate.", "A shell's centre is the mean energy of the middle 80% of its filled states, over all its element's atoms, and its marks are the means around their 10% and 90% points. Its count includes its share of the bonds, so a formally empty shell has one too.", "Energies are from the valence-band top, and states are counted down to −12 eV. A shell may have gaps between its marks, so its centre is a mean and needn't be a level. Weight in a distant band can pull a mark far out, and the centre too.", "The U lowers the filled states of the shell that it acts on and raises the empty ones, so these figures depend on its size.", "The shares of the highest filled and the lowest empty state are means over any states that are degenerate with them. Those within 0.3 eV can differ, since a flatter band nearby can outweigh that state.", "The rest of the states lies in shells that aren't named, such as most elements' outer s, or in no orbital, as between the atoms. Most metals' empty p shells aren't projected on, so their neighbours' counts and shares take in part of that weight.", "The remaining notes are on the crystal's structure and ground state.", "In our tests on oxides, the gap in r²SCAN with a U missed measured ones by 0.5 eV on average, and was about as often too wide as too narrow.", "r²SCAN+U can choose the wrong magnetic order, or give one to a crystal that really has none."], "caution": "Some of these results are doubtful; see the notes after them.", "structure": {"cell": {"a": 6.937, "b": 7.293, "c": 6.508, "alpha": 86.78, "beta": 90.64, "gamma": 74.24}, "sites": [["Fe", "2i", 0.0992, 0.1376, 0.1472], ["P", "2i", 0.0175, 0.2277, 0.6478], ["P", "2i", 0.2416, 0.4526, 0.8706], ["P", "2i", 0.4029, 0.7596, 0.3349], ["O", "2i", 0.0628, 0.0806, 0.8306], ["O", "2i", 0.088, 0.1533, 0.4463], ["O", "2i", 0.1114, 0.3965, 0.6907], ["O", "2i", 0.2131, 0.6693, 0.3643], ["O", "2i", 0.1638, 0.6622, 0.8904], ["O", "2i", 0.2373, 0.325, 0.058], ["O", "2i", 0.3344, 0.9258, 0.1767], ["O", "2i", 0.4965, 0.7767, 0.5308], ["O", "2i", 0.4593, 0.4132, 0.7898]], "relaxed_in": "r²SCAN+U (U = 2.5 eV on Fe)", "starting_structure": "a calculated one from the Materials Project"}, "values": {"filled_shells": {"Fe 3d": {"electrons_per_atom": 5.6, "centre_eV": -6.25, "lower_mark_eV": -8.1, "upper_mark_eV": -2.4}, "P 3p": {"electrons_per_atom": 1.1, "centre_eV": -6.23, "lower_mark_eV": -10.5, "upper_mark_eV": -2.0}, "O 2p": {"electrons_per_atom": 5.0, "centre_eV": -3.56, "lower_mark_eV": -8.0, "upper_mark_eV": -0.9}}, "shares_within_0.3_eV_of_the_valence_band_top_percent": {"O 2p": 93, "P 3p": 3, "Fe 3d": 2, "the rest": 2}, "shares_within_0.3_eV_of_the_conduction_band_bottom_percent": {"Fe 3d": 89, "O 2p": 9, "P 3p": 1, "the rest": 1}, "shares_of_the_highest_filled_state_percent": {"O 2p": 93, "P 3p": 3, "Fe 3d": 1, "the rest": 2}, "shares_of_the_lowest_empty_state_percent": {"Fe 3d": 90, "O 2p": 7, "P 3p": 1, "the rest": 2}}, "ground_state": {"method": "r²SCAN+U", "program": "our DFT code", "energy_above_hull_meV_per_atom": 59, "magnetic_order": "antiferromagnetic"}, "notes_on_the_results": {"notes": ["What a shell has below the lowest energy that is counted, as in the 2s bands of N, O and F, is left out, so its count can be short. That limit may run through a band here, so the marks and centres of P 3p may depend on it.", "The remaining notes are on the crystal's structure and ground state.", "The crystal's relaxation moved far from the starting structure.", "The crystal lies 59 meV per atom above another structure of this formula, a measured one (COD 1520966) in space group Cc."]}, "run_times": {"this_property": ["Our DFT code, r²SCAN+U single point with density of states (52 atoms, 36 k-points, 288-point k-mesh for the density of states, spin-polarised): 6.2 min on 16 vCPUs (Intel Xeon)."]}}